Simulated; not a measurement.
{"material": "amorphous Al₀.₈La₀.₂O₁.₅ on Ge", "family": "amorphous insulators on silicon, germanium and other cubic channels", "design": {"channel": "Ge", "host": "Al", "guest": "La", "share": 0.2, "nitrogen": 0}, "what": "one periodic stack of amorphous Al₀.₈La₀.₂O₁.₅ and Ge(001), with two interfaces", "formula": "Al45La11Ge88O100", "method": "A stack is periodic, with two abrupt interfaces on Ge(001), and has no native oxide, interlayer, hydrogen or fixed charge. The insulator has just enough extra anions to take the electrons of the faces' cut bonds. The insulator was melted and quenched between the faces by the learned potential PET-MAD, with every mass set to 25 u, under restraints that keep the channel whole, its back bonds free of anions, the anions apart and the film unpolarised. Then r²SCAN relaxed it for up to about eight steps at one k-point, with the channel's inner planes held, and lined up the two sides by the potentials at their atoms. The insulator's edges are medians over 6 cells of the glass alone, which PET-MAD quenched and r²SCAN relaxed. They are from PBE0 with 1/ε∞ of exact exchange, in one snapshot of PET-MAD's zero-point and 300 K vibrations. The channel's edges are HSE06's at r²SCAN's lattice, with the valence edge raised as spin–orbit coupling raises r²SCAN's. The code is our DFT code, but for the channel's lattice and spin–orbit shift and the glass's ε∞, which are VASP's.", "check_against_measurements": {"summary": "This method failed its check, against internal photoemission from one group on 12 channels and photoemission from seven groups on silicon. Between channels, a change in the insulator's conduction edge over the channel's valence edge was 0.68 eV off (root mean square), where 0.5 was allowed and predicting no change gives 0.70. A change of insulator was 0.69 eV off for electrons, against 0.64, and 0.87 for holes, against 0.92. Without silica, both were about twice as far off as predicting no change. Against internal photoemission, the conduction edges of insulators other than silica lay 0.5 eV too low on silicon, on average, and 0.5 eV too high on germanium. Barriers for holes were 0.7 eV too high on average, and Al₂O₃'s and HfO₂'s on silicon 0.9 to 2.3 eV too high. Nine of the alloy channels weren't compared, SiGe among them. The channel's gap, which the barrier for electrons subtracts, is unchecked, as are the density, the permittivity and the bonds.", "properties": {}}, "caveats": ["The potential feels no long-range field, and it sets where the ions near the interface end up, and so the interface's dipole. Melting eight pairs again in r²SCAN moved their mean barriers by up to 0.7 eV, and the standard errors leave that out.", "A stack has a gap if r²SCAN gives it over 0.3 eV at its one k-point. The others are averaged in, and the mean is unsound if they are the majority.", "By our own rule, a cell is partly crystallised if its cations' strongest Bragg peak is over half a perfect crystal's. Glassy ones have 0.15 to 0.4 of it, and some lie between.", "The hybrid's gaps of these glasses can miss those of real films by about 2 eV either way. Silica's is 9.9 eV against a measured 8.9 (Afanas'ev and Stesmans, 2000)."], "against_photoemission": "This very pair wasn't compared. In the check's Al₂O₃ on Ge, the insulator's conduction edge over the channel's valence edge is 0.58 eV above one group's measured value, and the barrier for holes is 0.48 eV above what follows from that group's gap of the insulator. This design may miss by another amount.", "this_stack": {"electron_barrier_ev": 2.823, "hole_barrier_ev": 3.284, "r2scan_gap_at_one_k_point_ev": 0.893}, "mean_of_all_stacks": {"electron_barrier_ev": 2.862, "hole_barrier_ev": 3.245, "percent_with_a_gap": 90.0}, "partly_crystallised": false, "strongest_bragg_peak_of_the_cations": 0.182, "mean_atom_of_the_channel_faces": {"bonds_to_insulator_anions": 2.062, "bonds_to_insulator_cations": 0.125, "bonds_along_the_face": 0.0, "share_with_under_four_bonds": 0.0}, "largest_force_left_ev_angstrom": 0.388, "quench_ps": 13.8, "structure_from_learned_potential": {"lattice_angstrom": [[11.361, 0.0, 0.0], [0.0, 11.361, 0.0], [0.0, 0.0, 31.582]], "sites_fractional": [["Ge", 0.9857, 0.0027, 0.4531], ["Ge", 0.2848, 0.2746, 0.4521], ["Ge", 0.992, 0.4849, 0.4464], ["Ge", 0.2725, 0.7769, 0.453], ["Ge", 0.4854, 0.9959, 0.444], ["Ge", 0.7794, 0.2684, 0.4517], ["Ge", 0.4942, 0.4834, 0.4482], ["Ge", 0.7802, 0.7987, 0.4545], ["Ge", 0.1382, 0.3772, 0.4059], ["Ge", 0.3747, 0.1346, 0.402], ["Ge", 0.1244, 0.8801, 0.409], ["Ge", 0.3779, 0.6294, 0.4074], ["Ge", 0.6355, 0.3752, 0.4056], ["Ge", 0.8778, 0.1286, 0.4042], ["Ge", 0.6344, 0.8837, 0.4053], ["Ge", 0.8801, 0.639, 0.409], ["Ge", 0.0075, 0.2531, 0.361], ["Ge", 0.2476, 0.003, 0.3609], ["Ge", 0.0048, 0.7542, 0.3615], ["Ge", 0.2543, 0.5062, 0.3606], ["Ge", 0.5068, 0.254, 0.3597], ["Ge", 0.7532, 0.0059, 0.3593], ["Ge", 0.5057, 0.7523, 0.3618], ["Ge", 0.7552, 0.5094, 0.3619], ["Ge", 0.125, 0.125, 0.3148], ["Ge", 0.375, 0.375, 0.3148], ["Ge", 0.125, 0.625, 0.3148], ["Ge", 0.375, 0.875, 0.3148], ["Ge", 0.625, 0.125, 0.3148], ["Ge", 0.875, 0.375, 0.3148], ["Ge", 0.625, 0.625, 0.3148], ["Ge", 0.875, 0.875, 0.3148], ["Ge", 0.0, 0.0, 0.2698], ["Ge", 0.25, 0.25, 0.2698], ["Ge", 0.0, 0.5, 0.2698], ["Ge", 0.25, 0.75, 0.2698], ["Ge", 0.5, 0.0, 0.2698], ["Ge", 0.75, 0.25, 0.2698], ["Ge", 0.5, 0.5, 0.2698], ["Ge", 0.75, 0.75, 0.2698], ["Ge", 0.125, 0.375, 0.2248], ["Ge", 0.375, 0.125, 0.2248], ["Ge", 0.125, 0.875, 0.2248], ["Ge", 0.375, 0.625, 0.2248], ["Ge", 0.625, 0.375, 0.2248], ["Ge", 0.875, 0.125, 0.2248], ["Ge", 0.625, 0.875, 0.2248], ["Ge", 0.875, 0.625, 0.2248], ["Ge", 0.0, 0.25, 0.1799], ["Ge", 0.25, 0.0, 0.1799], ["Ge", 0.0, 0.75, 0.1799], ["Ge", 0.25, 0.5, 0.1799], ["Ge", 0.5, 0.25, 0.1799], ["Ge", 0.75, 0.0, 0.1799], ["Ge", 0.5, 0.75, 0.1799], ["Ge", 0.75, 0.5, 0.1799], ["Ge", 0.125, 0.125, 0.1349], ["Ge", 0.375, 0.375, 0.1349], ["Ge", 0.125, 0.625, 0.1349], ["Ge", 0.375, 0.875, 0.1349], ["Ge", 0.625, 0.125, 0.1349], ["Ge", 0.875, 0.375, 0.1349], ["Ge", 0.625, 0.625, 0.1349], ["Ge", 0.875, 0.875, 0.1349], ["Ge", 0.0067, 0.9952, 0.0909], ["Ge", 0.2525, 0.2443, 0.0893], ["Ge", 0.0131, 0.4923, 0.0886], ["Ge", 0.2521, 0.7466, 0.0895], ["Ge", 0.5137, 0.9867, 0.0896], ["Ge", 0.7519, 0.2487, 0.089], ["Ge", 0.5049, 0.4995, 0.0914], ["Ge", 0.7581, 0.7387, 0.0885], ["Ge", 0.1326, 0.3628, 0.0401], ["Ge", 0.3941, 0.1239, 0.0493], ["Ge", 0.1559, 0.8967, 0.0467], ["Ge", 0.3752, 0.6114, 0.0456], ["Ge", 0.6453, 0.3972, 0.0465], ["Ge", 0.8724, 0.1096, 0.0469], ["Ge", 0.6262, 0.8457, 0.0404], ["Ge", 0.9008, 0.6264, 0.0441], ["Ge", 0.9849, 0.2415, 0.0019], ["Ge", 0.3415, 0.9745, 0.9949], ["Ge", 0.0201, 0.7779, 0.0049], ["Ge", 0.2862, 0.4666, 0.9958], ["Ge", 0.5081, 0.2728, 0.0112], ["Ge", 0.7738, 0.9587, 0.0015], ["Ge", 0.4971, 0.7084, 0.9923], ["Ge", 0.8056, 0.4832, 0.9979], ["Al", 0.8229, 0.6208, 0.6681], ["O", 0.3736, 0.8147, 0.9762], ["O", 0.862, 0.1057, 0.8722], ["O", 0.292, 0.5, 0.9402], ["O", 0.2363, 0.897, 0.8081], ["O", 0.4312, 0.0479, 0.9526], ["Al", 0.8996, 0.2474, 0.8547], ["O", 0.0608, 0.0464, 0.8011], ["O", 0.6398, 0.7266, 0.7999], ["Al", 0.1478, 0.6261, 0.7511], ["O", 0.2486, 0.2056, 0.4987], ["O", 0.1064, 0.751, 0.9574], ["O", 0.6144, 0.6597, 0.5675], ["O", 0.4436, 0.5852, 0.8626], ["O", 0.806, 0.5182, 0.8005], ["La", 0.6256, 0.4591, 0.626], ["Al", 0.6603, 0.6375, 0.7511], ["Al", 0.1583, 0.5889, 0.5963], ["O", 0.5094, 0.3749, 0.9028], ["O", 0.8786, 0.3667, 0.7239], ["Al", 0.1055, 0.1064, 0.6969], ["Al", 0.5698, 0.2593, 0.8675], ["O", 0.7024, 0.9993, 0.9539], ["La", 0.1876, 0.5735, 0.8742], ["O", 0.2845, 0.3769, 0.8653], ["O", 0.2673, 0.2307, 0.927], ["O", 0.9123, 0.7452, 0.6711], ["O", 0.1883, 0.9997, 0.7248], ["La", 0.5892, 0.3026, 0.7634], ["Al", 0.9368, 0.4755, 0.9137], ["Al", 0.4056, 0.5153, 0.7505], ["O", 0.7075, 0.7473, 0.4982], ["O", 0.0353, 0.8271, 0.8626], ["Al", 0.5461, 0.5382, 0.9007], ["Al", 0.949, 0.7891, 0.7265], ["O", 0.5549, 0.5526, 0.4928], ["Al", 0.5414, 0.0547, 0.7307], ["Al", 0.1564, 0.824, 0.5426], ["O", 0.9809, 0.5858, 0.878], ["O", 0.4484, 0.597, 0.644], ["O", 0.9011, 0.0938, 0.5676], ["O", 0.9009, 0.2468, 0.7999], ["O", 0.8196, 0.1049, 0.652], ["O", 0.0175, 0.5286, 0.5857], ["O", 0.4756, 0.8251, 0.8408], ["O", 0.8004, 0.5256, 0.5302], ["Al", 0.4947, 0.6771, 0.8242], ["O", 0.5773, 0.9892, 0.6838], ["O", 0.7561, 0.8893, 0.5726], ["O", 0.2282, 0.7305, 0.5034], ["La", 0.202, 0.8348, 0.6609], ["O", 0.2773, 0.575, 0.7257], ["O", 0.236, 0.9558, 0.5289], ["O", 0.5129, 0.4187, 0.5711], ["O", 0.2371, 0.1754, 0.8048], ["La", 0.7702, 0.9064, 0.6562], ["La", 0.9856, 0.9565, 0.9145], ["O", 0.6804, 0.5593, 0.8742], ["O", 0.6805, 0.6518, 0.6513], ["La", 0.8535, 0.0498, 0.7765], ["O", 0.4797, 0.8548, 0.5476], ["Al", 0.3376, 0.2968, 0.821], ["La", 0.4063, 0.6092, 0.5524], ["O", 0.9041, 0.8761, 0.9829], ["O", 0.6666, 0.1189, 0.7534], ["O", 0.0726, 0.0359, 0.6492], ["Al", 0.9449, 0.4881, 0.5362], ["Al", 0.6903, 0.1757, 0.633], ["O", 0.7141, 0.2645, 0.5872], ["O", 0.8646, 0.922, 0.4824], ["Al", 0.4539, 0.7902, 0.7376], ["O", 0.0397, 0.0839, 0.4951], ["Al", 0.1114, 0.2643, 0.9167], ["Al", 0.5358, 0.7185, 0.6616], ["O", 0.5364, 0.6212, 0.9491], ["O", 0.0404, 0.5291, 0.4959], ["O", 0.2593, 0.5101, 0.5679], ["Al", 0.4944, 0.9806, 0.6366], ["Al", 0.6157, 0.8161, 0.5701], ["Al", 0.8802, 0.4986, 0.7523], ["O", 0.3384, 0.9824, 0.6331], ["O", 0.498, 0.9262, 0.763], ["O", 0.1459, 0.1379, 0.5807], ["O", 0.675, 0.3228, 0.8343], ["O", 0.7441, 0.2193, 0.5036], ["Al", 0.0081, 0.1303, 0.6107], ["Al", 0.5855, 0.8821, 0.8073], ["Al", 0.168, 0.0994, 0.5262], ["Al", 0.6806, 0.6088, 0.521], ["O", 0.969, 0.1594, 0.7184], ["O", 0.5034, 0.0578, 0.4946], ["Al", 0.5802, 0.0907, 0.9446], ["La", 0.0636, 0.3105, 0.7605], ["O", 0.6953, 0.9707, 0.8247], ["Al", 0.3227, 0.5368, 0.6716], ["Al", 0.1235, 0.1322, 0.8413], ["O", 0.4026, 0.3697, 0.4717], ["Al", 0.3351, 0.8829, 0.8536], ["O", 0.9703, 0.2707, 0.6389], ["O", 0.0565, 0.258, 0.8622], ["O", 0.8052, 0.8819, 0.8907], ["O", 0.4443, 0.1759, 0.7257], ["O", 0.3782, 0.1005, 0.5609], ["Al", 0.735, 0.016, 0.8766], ["La", 0.8498, 0.7205, 0.8494], ["Al", 0.8274, 0.2294, 0.5513], ["O", 0.5897, 0.7383, 0.7165], ["Al", 0.3979, 0.9712, 0.5278], ["O", 0.5758, 0.0933, 0.6106], ["Al", 0.8817, 0.9408, 0.5449], ["O", 0.3899, 0.7911, 0.688], ["La", 0.5241, 0.2351, 0.5459], ["O", 0.2731, 0.7793, 0.8899], ["O", 0.0124, 0.8678, 0.549], ["O", 0.8744, 0.345, 0.9885], ["Al", 0.2916, 0.1151, 0.607], ["O", 0.1931, 0.2341, 0.7087], ["O", 0.4716, 0.2291, 0.8273], ["O", 0.8032, 0.6143, 0.7263], ["O", 0.4209, 0.6743, 0.7749], ["O", 0.3825, 0.888, 0.4659], ["O", 0.0284, 0.177, 0.9534], ["O", 0.3948, 0.4109, 0.6954], ["O", 0.0719, 0.4106, 0.927], ["O", 0.1014, 0.7514, 0.7224], ["Al", 0.2428, 0.8114, 0.9419], ["Al", 0.2927, 0.0755, 0.9148], ["Al", 0.097, 0.8079, 0.8125], ["O", 0.3408, 0.226, 0.6391], ["O", 0.8458, 0.4867, 0.6423], ["O", 0.8553, 0.3771, 0.8805], ["O", 0.3658, 0.0202, 0.8719], ["O", 0.6187, 0.1233, 0.8915], ["Al", 0.9482, 0.4072, 0.6127], ["O", 0.3989, 0.3565, 0.9819], ["O", 0.5678, 0.5124, 0.7512], ["O", 0.5639, 0.8392, 0.625], ["Al", 0.354, 0.3633, 0.9174], ["O", 0.8938, 0.3696, 0.463], ["O", 0.8577, 0.9142, 0.7222], ["Al", 0.7532, 0.4494, 0.8463], ["O", 0.1914, 0.5815, 0.6498], ["O", 0.0344, 0.5185, 0.7547], ["Al", 0.8619, 0.2467, 0.6851], ["O", 0.1918, 0.744, 0.5888], ["O", 0.1651, 0.667, 0.8055], ["O", 0.2279, 0.9683, 0.9534], ["O", 0.7008, 0.2839, 0.6736], ["Al", 0.3442, 0.259, 0.6924], ["O", 0.1468, 0.0689, 0.8894], ["O", 0.9294, 0.3432, 0.5598], ["O", 0.957, 0.7937, 0.7846], ["O", 0.8321, 0.5418, 0.948], ["O", 0.3616, 0.397, 0.7809], ["Al", 0.204, 0.0259, 0.7779], ["O", 0.6027, 0.2153, 0.9737]]}, "structure_after_r2scan": {"lattice_angstrom": [[11.361, 0.0, 0.0], [0.0, 11.361, 0.0], [0.0, 0.0, 31.582]], "sites_fractional": [["Ge", 0.971, 0.0024, 0.4516], ["Ge", 0.2729, 0.2734, 0.4479], ["Ge", 0.9821, 0.4853, 0.4455], ["Ge", 0.2588, 0.7764, 0.4498], ["Ge", 0.4741, 0.9942, 0.4418], ["Ge", 0.7684, 0.2716, 0.4487], ["Ge", 0.4802, 0.4821, 0.445], ["Ge", 0.7633, 0.7973, 0.4528], ["Ge", 0.128, 0.3804, 0.4044], ["Ge", 0.3681, 0.1341, 0.3997], ["Ge", 0.1131, 0.8812, 0.4078], ["Ge", 0.3678, 0.6296, 0.4058], ["Ge", 0.6264, 0.378, 0.4042], ["Ge", 0.8683, 0.1298, 0.403], ["Ge", 0.6253, 0.8847, 0.4035], ["Ge", 0.872, 0.6394, 0.409], ["Ge", 0.0032, 0.2508, 0.36], ["Ge", 0.243, 0.9997, 0.3597], ["Ge", 0.9995, 0.751, 0.3606], ["Ge", 0.25, 0.5035, 0.3589], ["Ge", 0.5038, 0.2523, 0.3583], ["Ge", 0.7496, 0.0036, 0.3579], ["Ge", 0.5007, 0.7493, 0.3606], ["Ge", 0.7518, 0.5079, 0.361], ["Ge", 0.125, 0.125, 0.3148], ["Ge", 0.375, 0.375, 0.3148], ["Ge", 0.125, 0.625, 0.3148], ["Ge", 0.375, 0.875, 0.3148], ["Ge", 0.625, 0.125, 0.3148], ["Ge", 0.875, 0.375, 0.3148], ["Ge", 0.625, 0.625, 0.3148], ["Ge", 0.875, 0.875, 0.3148], ["Ge", 0.0, 0.0, 0.2698], ["Ge", 0.25, 0.25, 0.2698], ["Ge", 0.0, 0.5, 0.2698], ["Ge", 0.25, 0.75, 0.2698], ["Ge", 0.5, 0.0, 0.2698], ["Ge", 0.75, 0.25, 0.2698], ["Ge", 0.5, 0.5, 0.2698], ["Ge", 0.75, 0.75, 0.2698], ["Ge", 0.125, 0.375, 0.2248], ["Ge", 0.375, 0.125, 0.2248], ["Ge", 0.125, 0.875, 0.2248], ["Ge", 0.375, 0.625, 0.2248], ["Ge", 0.625, 0.375, 0.2248], ["Ge", 0.875, 0.125, 0.2248], ["Ge", 0.625, 0.875, 0.2248], ["Ge", 0.875, 0.625, 0.2248], ["Ge", 0.0, 0.25, 0.1799], ["Ge", 0.25, 0.0, 0.1799], ["Ge", 0.0, 0.75, 0.1799], ["Ge", 0.25, 0.5, 0.1799], ["Ge", 0.5, 0.25, 0.1799], ["Ge", 0.75, 0.0, 0.1799], ["Ge", 0.5, 0.75, 0.1799], ["Ge", 0.75, 0.5, 0.1799], ["Ge", 0.125, 0.125, 0.1349], ["Ge", 0.375, 0.375, 0.1349], ["Ge", 0.125, 0.625, 0.1349], ["Ge", 0.375, 0.875, 0.1349], ["Ge", 0.625, 0.125, 0.1349], ["Ge", 0.875, 0.375, 0.1349], ["Ge", 0.625, 0.625, 0.1349], ["Ge", 0.875, 0.875, 0.1349], ["Ge", 0.0066, 0.9952, 0.092], ["Ge", 0.249, 0.2464, 0.0888], ["Ge", 0.0073, 0.497, 0.089], ["Ge", 0.2475, 0.7499, 0.0895], ["Ge", 0.5082, 0.9898, 0.0887], ["Ge", 0.7467, 0.252, 0.0903], ["Ge", 0.4997, 0.5023, 0.0913], ["Ge", 0.7521, 0.7433, 0.0877], ["Ge", 0.1223, 0.3652, 0.0409], ["Ge", 0.389, 0.1266, 0.0472], ["Ge", 0.1512, 0.8989, 0.0456], ["Ge", 0.366, 0.6123, 0.0454], ["Ge", 0.6326, 0.3934, 0.0463], ["Ge", 0.8694, 0.1122, 0.0509], ["Ge", 0.6171, 0.8501, 0.0381], ["Ge", 0.8923, 0.6282, 0.0435], ["Ge", 0.9706, 0.2451, 0.0049], ["Ge", 0.3405, 0.9855, 0.9907], ["Ge", 0.0104, 0.7831, 0.0055], ["Ge", 0.2711, 0.4688, 0.996], ["Ge", 0.4954, 0.2776, 0.0068], ["Ge", 0.7695, 0.9703, 0.0051], ["Ge", 0.474, 0.7149, 0.9905], ["Ge", 0.7884, 0.4826, 0.0007], ["Al", 0.7799, 0.6167, 0.6682], ["O", 0.3486, 0.8184, 0.9771], ["O", 0.8277, 0.1076, 0.8625], ["O", 0.2613, 0.5003, 0.9405], ["O", 0.2143, 0.9024, 0.8069], ["O", 0.4618, 0.0209, 0.9588], ["Al", 0.8717, 0.2543, 0.8536], ["O", 0.0259, 0.0096, 0.7999], ["O", 0.5983, 0.7236, 0.7965], ["Al", 0.1051, 0.6412, 0.7503], ["O", 0.2336, 0.2066, 0.4946], ["O", 0.0879, 0.7609, 0.9559], ["O", 0.5895, 0.6577, 0.5645], ["O", 0.4047, 0.5918, 0.8614], ["O", 0.7753, 0.5116, 0.8003], ["La", 0.5882, 0.4593, 0.6235], ["Al", 0.6098, 0.6315, 0.7487], ["Al", 0.1282, 0.5906, 0.5936], ["O", 0.4712, 0.3781, 0.8986], ["O", 0.8416, 0.3591, 0.7245], ["Al", 0.0752, 0.1066, 0.6926], ["Al", 0.5311, 0.2579, 0.8649], ["O", 0.7261, 0.0343, 0.9567], ["La", 0.1426, 0.5971, 0.8749], ["O", 0.2395, 0.3871, 0.8638], ["O", 0.2314, 0.2349, 0.9239], ["O", 0.8668, 0.7405, 0.6749], ["O", 0.1587, 0.0092, 0.7233], ["La", 0.5434, 0.3025, 0.7605], ["Al", 0.8956, 0.4802, 0.9131], ["Al", 0.3532, 0.5158, 0.7507], ["O", 0.68, 0.7521, 0.4952], ["O", 0.9898, 0.8262, 0.8621], ["Al", 0.5088, 0.5423, 0.8985], ["Al", 0.9179, 0.8021, 0.7245], ["O", 0.5337, 0.552, 0.4904], ["Al", 0.5062, 0.0552, 0.7265], ["Al", 0.1327, 0.8233, 0.5377], ["O", 0.9377, 0.5904, 0.8776], ["O", 0.4112, 0.5976, 0.6414], ["O", 0.8749, 0.0946, 0.5651], ["O", 0.9271, 0.2325, 0.8015], ["O", 0.7795, 0.1098, 0.6522], ["O", 0.9873, 0.5297, 0.5835], ["O", 0.4446, 0.8328, 0.8383], ["O", 0.7835, 0.5351, 0.5213], ["Al", 0.452, 0.6826, 0.8222], ["O", 0.5447, 0.9859, 0.6807], ["O", 0.7299, 0.8883, 0.5699], ["O", 0.2096, 0.7289, 0.4997], ["La", 0.1681, 0.8371, 0.6557], ["O", 0.2313, 0.5802, 0.7242], ["O", 0.2126, 0.9537, 0.5238], ["O", 0.4829, 0.4198, 0.5668], ["O", 0.1829, 0.1779, 0.8026], ["La", 0.7384, 0.9101, 0.6527], ["La", 0.9368, 0.9589, 0.9129], ["O", 0.6423, 0.5589, 0.8715], ["O", 0.6422, 0.6515, 0.6487], ["La", 0.823, 0.0601, 0.77], ["O", 0.4533, 0.8512, 0.5445], ["Al", 0.2857, 0.3007, 0.8203], ["La", 0.3774, 0.6054, 0.5486], ["O", 0.8939, 0.8816, 0.9854], ["O", 0.6296, 0.1241, 0.7492], ["O", 0.0402, 0.0367, 0.6448], ["Al", 0.922, 0.4879, 0.5328], ["Al", 0.6545, 0.1788, 0.6298], ["O", 0.6814, 0.2622, 0.583], ["O", 0.8469, 0.9214, 0.4799], ["Al", 0.4087, 0.7907, 0.7347], ["O", 0.0226, 0.0866, 0.493], ["Al", 0.0769, 0.2825, 0.92], ["Al", 0.4987, 0.7189, 0.6585], ["O", 0.5036, 0.627, 0.9467], ["O", 0.0288, 0.525, 0.4957], ["O", 0.2322, 0.5074, 0.5685], ["Al", 0.4641, 0.9796, 0.633], ["Al", 0.5885, 0.814, 0.5673], ["Al", 0.8396, 0.4951, 0.7508], ["O", 0.3085, 0.9875, 0.6299], ["O", 0.4608, 0.927, 0.7585], ["O", 0.1244, 0.1422, 0.5772], ["O", 0.6418, 0.3156, 0.8312], ["O", 0.7229, 0.2213, 0.4994], ["Al", 0.9858, 0.1354, 0.6058], ["Al", 0.5505, 0.8806, 0.8017], ["Al", 0.1536, 0.1012, 0.5229], ["Al", 0.6575, 0.6119, 0.5176], ["O", 0.9437, 0.1657, 0.7144], ["O", 0.4868, 0.0549, 0.4927], ["Al", 0.5877, 0.0963, 0.9439], ["La", 0.051, 0.3276, 0.7492], ["O", 0.6636, 0.97, 0.8154], ["Al", 0.2841, 0.5445, 0.6698], ["Al", 0.0558, 0.1353, 0.8353], ["O", 0.3926, 0.3648, 0.4685], ["Al", 0.3071, 0.8951, 0.8527], ["O", 0.938, 0.2723, 0.6353], ["O", 0.0201, 0.2556, 0.8699], ["O", 0.7563, 0.8887, 0.8871], ["O", 0.4097, 0.1778, 0.7203], ["O", 0.3498, 0.0985, 0.5555], ["Al", 0.6998, 0.0197, 0.8661], ["La", 0.8094, 0.7218, 0.8456], ["Al", 0.798, 0.229, 0.5484], ["O", 0.5432, 0.7325, 0.7142], ["Al", 0.3754, 0.9674, 0.523], ["O", 0.5457, 0.0905, 0.6072], ["Al", 0.8568, 0.9395, 0.5422], ["O", 0.3502, 0.7919, 0.6841], ["La", 0.4942, 0.2373, 0.5405], ["O", 0.2446, 0.792, 0.889], ["O", 0.9887, 0.8675, 0.5457], ["O", 0.8556, 0.3435, 0.9923], ["Al", 0.2702, 0.1203, 0.6026], ["O", 0.1637, 0.2369, 0.6975], ["O", 0.426, 0.2402, 0.825], ["O", 0.7446, 0.5923, 0.7238], ["O", 0.3745, 0.679, 0.7735], ["O", 0.3661, 0.8899, 0.4632], ["O", 0.0094, 0.182, 0.9558], ["O", 0.3524, 0.4164, 0.6942], ["O", 0.0323, 0.4259, 0.9292], ["O", 0.0691, 0.7677, 0.7202], ["Al", 0.2226, 0.826, 0.9414], ["Al", 0.2332, 0.0839, 0.9068], ["Al", 0.0516, 0.8354, 0.811], ["O", 0.3275, 0.2336, 0.6321], ["O", 0.8122, 0.4878, 0.6403], ["O", 0.8182, 0.3796, 0.8787], ["O", 0.3384, 0.031, 0.8738], ["O", 0.5928, 0.1221, 0.8878], ["Al", 0.9139, 0.4105, 0.6099], ["O", 0.3758, 0.3553, 0.9812], ["O", 0.5143, 0.5096, 0.7543], ["O", 0.5319, 0.838, 0.6218], ["Al", 0.3167, 0.3693, 0.9134], ["O", 0.8866, 0.3667, 0.4611], ["O", 0.8401, 0.9325, 0.7157], ["Al", 0.7129, 0.4471, 0.8446], ["O", 0.1544, 0.5934, 0.6478], ["O", 0.9918, 0.531, 0.7493], ["Al", 0.8282, 0.2479, 0.6818], ["O", 0.1653, 0.7435, 0.5841], ["O", 0.1158, 0.6847, 0.8044], ["O", 0.2202, 0.9844, 0.9512], ["O", 0.6641, 0.2919, 0.6689], ["Al", 0.3153, 0.263, 0.6855], ["O", 0.1007, 0.0541, 0.8807], ["O", 0.8959, 0.3462, 0.5573], ["O", 0.9104, 0.7992, 0.7815], ["O", 0.7915, 0.5357, 0.9492], ["O", 0.2915, 0.3973, 0.7779], ["Al", 0.172, 0.0265, 0.7769], ["O", 0.5811, 0.2359, 0.9643]]}, "definitions": "The barrier for holes is the channel's valence edge less the insulator's, and that for electrons is the insulator's conduction edge less the channel's. By our own rule, the glass's valence edge passes over one filled level for every 20 anions, which in oxides usually puts it 0.2 to 0.7 eV under the highest, and with nitrogen can put it further. Its conduction edge passes over up to as many empty levels that are spread over fewer than ten atoms.", "run_times": ["r²SCAN and HSE06 on the channel's crystal in our DFT code (8 atoms): 44 s on 16 vCPUs (Intel Xeon).", "melt, quench and vibrations of the glass with PET-MAD, 6 runs (115 atoms): 1,783 to 2,730 s each on 4 vCPUs (AMD EPYC).", "r²SCAN relaxation of the glass in our DFT code, 6 runs (115 atoms): 101 to 402 s each on 16 vCPUs (AMD EPYC, Intel Xeon).", "levels of the glass in our DFT code, once with HSE06 and twice with dielectric-dependent PBE0, 6 runs (115 atoms): 206 to 384 s each on 16 vCPUs (AMD EPYC, Intel Xeon).", "melt and quench of the insulator on the channel with PET-MAD, 10 runs (244 atoms): 980 to 1,365 s each on 16 vCPUs (AMD EPYC).", "r²SCAN relaxation of the stack in our DFT code, 10 runs (244 atoms): 279 to 849 s each on 16 vCPUs (AMD EPYC, Intel Xeon)."]}